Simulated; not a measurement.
{"series": "the reactions of one O vacancy (at O109, a vacancy of O) in a stack of amorphous Al₂O₃ on amorphous In₃GaZn₂O₈, by the reagent", "what_changes": "the reagent", "about": "These values are gathered from the members' own records, and the series may have further members that aren't given here. A pair of members is compared in the methods that have both. The methods disagree on it if two put it in opposite orders, each by more than any stated margin, and it's otherwise too close to tell if one is within that margin. Signs are counted likewise. A percentage is null where the mean size is within the margin. Agreement between methods doesn't show that they're right.", "quantities": [{"quantity": "the barrier from the start, in eV", "methods_and_checks": [{"for": ["H that leaves", "a proton that strips its H"], "about": "Plane-wave PAW DFT, with waves that fade out about a cutoff of 510 eV and end at 561, the one k-point (¼, ¼, ¼) and 0.01 eV of Gaussian smearing. A learned potential proposed each route, and r²SCAN and HSE06 each relaxed its ends and its elastic band, unless a member's note says otherwise. The other hybrids are single points on HSE06's path, and the other functionals on r²SCAN's. Each member has its own lowest route, so the partner atoms can differ, as well as what the series changes. A route has a start and an end. Each is this route's own local minimum, with the reactants or the products side by side, and their lowest form can lie well under it. Against 10 measured activation energies of H₂'s reaction with dangling bonds and of the H's loss, with zero-point terms, HSE06 was 0.35 eV off on average (16% of their size). That missed our marks, but beat predicting no change between like cases. The others' mean misses were: HISS 0.36 eV (17%), r²SCAN 0.39 eV (18%). At the Si and Ge of a channel, its barriers counted from H₂ in the gas were on average 0.33 eV too low (21%), and its energies to free an H atom 0.48 eV too high (18%). Some of the measured barriers count from H₂ dissolved in the oxide, which could move that first error by 0.1 eV (6%) either way. Those are all in Si, SiGe, SiC or SiO₂, and no other material's, passivant's or step's energy was checked."}, {"for": ["H₂"], "about": "Plane-wave PAW DFT, with waves that fade out about a cutoff of 510 eV and end at 561, the one k-point (¼, ¼, ¼) and 0.01 eV of Gaussian smearing. A learned potential proposed each route, and r²SCAN and HSE06 each relaxed its ends and its elastic band, unless a member's note says otherwise. The other hybrids are single points on HSE06's path, and the other functionals on r²SCAN's. Each member has its own lowest route, so the partner atoms can differ, as well as what the series changes. A route has a start and an end. Each is this route's own local minimum, with the reactants or the products side by side, and their lowest form can lie well under it. A site alone was relaxed once from the clean stack's structure, with no search for lower forms. Against 10 measured activation energies of H₂'s reaction with dangling bonds and of the H's loss, with zero-point terms, HSE06 was 0.35 eV off on average (16% of their size). That missed our marks, but beat predicting no change between like cases. The others' mean misses were: HISS 0.36 eV (17%), r²SCAN 0.39 eV (18%). At the Si and Ge of a channel, its barriers counted from H₂ in the gas were on average 0.33 eV too low (21%), and its energies to free an H atom 0.48 eV too high (18%). Some of the measured barriers count from H₂ dissolved in the oxide, which could move that first error by 0.1 eV (6%) either way. Those are all in Si, SiGe, SiC or SiO₂, and no other material's, passivant's or step's energy was checked."}], "members": [{"member": "H that leaves", "note": "The step is H in the O vacancy → the vacancy + H on a nearby anion, in a cell of charge +1.", "HSE06": 1.65, "HISS": 1.94, "r²SCAN": 1.52}, {"member": "H₂", "note": "The step is the O vacancy + H₂ → 2 H on its cations. In HSE06 and r²SCAN the program warned that an end may lie above its minimum, which would make the barrier from it too low.", "HSE06": 1.1, "HISS": 1.03, "r²SCAN": 1.11, "r²SCAN+rVV10": 1.14, "RPBE": 1.4}, {"member": "a proton that strips its H", "note": "The step is H in the O vacancy + H on a nearby anion → the vacancy + H₂, in a cell of charge +2. In HSE06 and r²SCAN an atom over 5 Å away moves by over 0.4 Å between the ends, so the energies may include a change in the stack itself. In r²SCAN another route's end, with the products placed otherwise, lies 0.16 eV under this one's, so the barrier from there is that much higher.", "HSE06": 1.41, "HISS": 1.58, "r²SCAN": 1.33}], "agreement": {"margin": 0.05, "all methods": {"on_each_member's_sign": {"agree": 3, "disagree": 0}, "on_each_pair's_order": {"agree": 3, "disagree": 0}}, "HISS against HSE06": {"on_each_member's_sign": {"agree": 3, "disagree": 0}, "on_each_pair's_order": {"agree": 3, "disagree": 0}, "mean_difference": 0.13, "mean_absolute_difference_as_percent_of_the_mean_size": 12.7, "mean_absolute_difference_in_changes_between_members_as_percent_of_their_mean_size": 65.5}, "r²SCAN against HSE06": {"on_each_member's_sign": {"agree": 3, "disagree": 0}, "on_each_pair's_order": {"agree": 3, "disagree": 0}, "mean_difference": -0.0667, "mean_absolute_difference_as_percent_of_the_mean_size": 5.3, "mean_absolute_difference_in_changes_between_members_as_percent_of_their_mean_size": 25.5}}}, {"quantity": "the reverse barrier, in eV", "methods_and_checks": [{"for": ["H that leaves", "a proton that strips its H"], "about": "Plane-wave PAW DFT, with waves that fade out about a cutoff of 510 eV and end at 561, the one k-point (¼, ¼, ¼) and 0.01 eV of Gaussian smearing. A learned potential proposed each route, and r²SCAN and HSE06 each relaxed its ends and its elastic band, unless a member's note says otherwise. The other hybrids are single points on HSE06's path, and the other functionals on r²SCAN's. Each member has its own lowest route, so the partner atoms can differ, as well as what the series changes. A route has a start and an end. Each is this route's own local minimum, with the reactants or the products side by side, and their lowest form can lie well under it. Against 10 measured activation energies of H₂'s reaction with dangling bonds and of the H's loss, with zero-point terms, HSE06 was 0.35 eV off on average (16% of their size). That missed our marks, but beat predicting no change between like cases. The others' mean misses were: HISS 0.36 eV (17%), r²SCAN 0.39 eV (18%). At the Si and Ge of a channel, its barriers counted from H₂ in the gas were on average 0.33 eV too low (21%), and its energies to free an H atom 0.48 eV too high (18%). Some of the measured barriers count from H₂ dissolved in the oxide, which could move that first error by 0.1 eV (6%) either way. Those are all in Si, SiGe, SiC or SiO₂, and no other material's, passivant's or step's energy was checked."}, {"for": ["H₂"], "about": "Plane-wave PAW DFT, with waves that fade out about a cutoff of 510 eV and end at 561, the one k-point (¼, ¼, ¼) and 0.01 eV of Gaussian smearing. A learned potential proposed each route, and r²SCAN and HSE06 each relaxed its ends and its elastic band, unless a member's note says otherwise. The other hybrids are single points on HSE06's path, and the other functionals on r²SCAN's. Each member has its own lowest route, so the partner atoms can differ, as well as what the series changes. A route has a start and an end. Each is this route's own local minimum, with the reactants or the products side by side, and their lowest form can lie well under it. A site alone was relaxed once from the clean stack's structure, with no search for lower forms. Against 10 measured activation energies of H₂'s reaction with dangling bonds and of the H's loss, with zero-point terms, HSE06 was 0.35 eV off on average (16% of their size). That missed our marks, but beat predicting no change between like cases. The others' mean misses were: HISS 0.36 eV (17%), r²SCAN 0.39 eV (18%). At the Si and Ge of a channel, its barriers counted from H₂ in the gas were on average 0.33 eV too low (21%), and its energies to free an H atom 0.48 eV too high (18%). Some of the measured barriers count from H₂ dissolved in the oxide, which could move that first error by 0.1 eV (6%) either way. Those are all in Si, SiGe, SiC or SiO₂, and no other material's, passivant's or step's energy was checked."}], "members": [{"member": "H that leaves", "note": "The step is H in the O vacancy → the vacancy + H on a nearby anion, in a cell of charge +1.", "HSE06": 1.75, "HISS": 1.91, "r²SCAN": 1.58}, {"member": "H₂", "note": "The step is the O vacancy + H₂ → 2 H on its cations. In HSE06 and r²SCAN the program warned that an end may lie above its minimum, which would make the barrier from it too low.", "HSE06": 1.14, "HISS": 1.27, "r²SCAN": 1.14, "r²SCAN+rVV10": 1.13, "RPBE": 1.03}, {"member": "a proton that strips its H", "note": "The step is H in the O vacancy + H on a nearby anion → the vacancy + H₂, in a cell of charge +2. In HSE06 and r²SCAN an atom over 5 Å away moves by over 0.4 Å between the ends, so the energies may include a change in the stack itself. In r²SCAN another route's end, with the products placed otherwise, lies 0.16 eV under this one's, so the barrier from there is that much higher.", "HSE06": 0.06, "HISS": 0.11, "r²SCAN": 0.06}], "agreement": {"margin": 0.05, "all methods": {"on_each_member's_sign": {"agree": 3, "disagree": 0}, "on_each_pair's_order": {"agree": 3, "disagree": 0}}, "HISS against HSE06": {"on_each_member's_sign": {"agree": 3, "disagree": 0}, "on_each_pair's_order": {"agree": 3, "disagree": 0}, "mean_difference": 0.113, "mean_absolute_difference_as_percent_of_the_mean_size": 11.5, "mean_absolute_difference_in_changes_between_members_as_percent_of_their_mean_size": 6.5}, "r²SCAN against HSE06": {"on_each_member's_sign": {"agree": 3, "disagree": 0}, "on_each_pair's_order": {"agree": 3, "disagree": 0}, "mean_difference": -0.0567, "mean_absolute_difference_as_percent_of_the_mean_size": 5.8, "mean_absolute_difference_in_changes_between_members_as_percent_of_their_mean_size": 10.1}}}, {"quantity": "the reaction energy, in eV", "methods_and_checks": [{"for": ["H that leaves", "a proton that strips its H"], "about": "Plane-wave PAW DFT, with waves that fade out about a cutoff of 510 eV and end at 561, the one k-point (¼, ¼, ¼) and 0.01 eV of Gaussian smearing. A learned potential proposed each route, and r²SCAN and HSE06 each relaxed its ends and its elastic band, unless a member's note says otherwise. The other hybrids are single points on HSE06's path, and the other functionals on r²SCAN's. Each member has its own lowest route, so the partner atoms can differ, as well as what the series changes. A route has a start and an end. Each is this route's own local minimum, with the reactants or the products side by side, and their lowest form can lie well under it. Against 10 measured activation energies of H₂'s reaction with dangling bonds and of the H's loss, with zero-point terms, HSE06 was 0.35 eV off on average (16% of their size). That missed our marks, but beat predicting no change between like cases. The others' mean misses were: HISS 0.36 eV (17%), r²SCAN 0.39 eV (18%). At the Si and Ge of a channel, its barriers counted from H₂ in the gas were on average 0.33 eV too low (21%), and its energies to free an H atom 0.48 eV too high (18%). Some of the measured barriers count from H₂ dissolved in the oxide, which could move that first error by 0.1 eV (6%) either way. Those are all in Si, SiGe, SiC or SiO₂, and no other material's, passivant's or step's energy was checked."}, {"for": ["H₂"], "about": "Plane-wave PAW DFT, with waves that fade out about a cutoff of 510 eV and end at 561, the one k-point (¼, ¼, ¼) and 0.01 eV of Gaussian smearing. A learned potential proposed each route, and r²SCAN and HSE06 each relaxed its ends and its elastic band, unless a member's note says otherwise. The other hybrids are single points on HSE06's path, and the other functionals on r²SCAN's. Each member has its own lowest route, so the partner atoms can differ, as well as what the series changes. A route has a start and an end. Each is this route's own local minimum, with the reactants or the products side by side, and their lowest form can lie well under it. A site alone was relaxed once from the clean stack's structure, with no search for lower forms. Against 10 measured activation energies of H₂'s reaction with dangling bonds and of the H's loss, with zero-point terms, HSE06 was 0.35 eV off on average (16% of their size). That missed our marks, but beat predicting no change between like cases. The others' mean misses were: HISS 0.36 eV (17%), r²SCAN 0.39 eV (18%). At the Si and Ge of a channel, its barriers counted from H₂ in the gas were on average 0.33 eV too low (21%), and its energies to free an H atom 0.48 eV too high (18%). Some of the measured barriers count from H₂ dissolved in the oxide, which could move that first error by 0.1 eV (6%) either way. Those are all in Si, SiGe, SiC or SiO₂, and no other material's, passivant's or step's energy was checked."}], "members": [{"member": "H that leaves", "note": "The step is H in the O vacancy → the vacancy + H on a nearby anion, in a cell of charge +1.", "HSE06": -0.09, "HISS": 0.03, "r²SCAN": -0.07}, {"member": "H₂", "note": "The step is the O vacancy + H₂ → 2 H on its cations. In HSE06 and r²SCAN the program warned that an end may lie above its minimum, which would make the barrier from it too low.", "HSE06": -0.04, "HISS": -0.24, "r²SCAN": -0.03, "r²SCAN+rVV10": 0.0, "RPBE": 0.36}, {"member": "a proton that strips its H", "note": "The step is H in the O vacancy + H on a nearby anion → the vacancy + H₂, in a cell of charge +2. In HSE06 and r²SCAN an atom over 5 Å away moves by over 0.4 Å between the ends, so the energies may include a change in the stack itself. In r²SCAN another route's end, with the products placed otherwise, lies 0.16 eV under this one's, so the barrier from there is that much higher.", "HSE06": 1.35, "HISS": 1.47, "r²SCAN": 1.27}], "agreement": {"margin": 0.05, "all methods": {"on_each_member's_sign": {"agree": 1, "disagree": 1, "too_close_to_tell": 1}, "on_each_pair's_order": {"agree": 2, "disagree": 0, "too_close_to_tell": 1}}, "HISS against HSE06": {"on_each_member's_sign": {"agree": 1, "disagree": 0, "too_close_to_tell": 2}, "on_each_pair's_order": {"agree": 2, "disagree": 0, "too_close_to_tell": 1}, "mean_difference": 0.0133, "mean_absolute_difference_as_percent_of_the_mean_size": 29.7, "mean_absolute_difference_in_changes_between_members_as_percent_of_their_mean_size": 22.2}, "r²SCAN against HSE06": {"on_each_member's_sign": {"agree": 2, "disagree": 0, "too_close_to_tell": 1}, "on_each_pair's_order": {"agree": 2, "disagree": 0, "too_close_to_tell": 1}, "mean_difference": -0.0167, "mean_absolute_difference_as_percent_of_the_mean_size": 7.4, "mean_absolute_difference_in_changes_between_members_as_percent_of_their_mean_size": 6.9}}}]}